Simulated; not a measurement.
{"formula": "CaYAgTe3", "space_group": "Pnma", "property": "electric field gradients and quadrupole couplings", "method": {"name": "r²SCAN+rVV10", "program": "dft", "known_error": "In our tests on 74 crystals, 83 quadrupole couplings of various elements lay typically 10% from the measured ones, and within 25% four times in five, though small ones can be far off."}, "notes": ["The gradients are for atoms at rest. Vzz is the tensor's principal value of largest size. A coupling is the size of eQVzz/h, for the isotope's tabulated quadrupole moment Q (Stone, IAEA, INDC(NDS)-0833, 2021). A site's number counts its element's sites in the structure's order.", "Spin–orbit coupling is left out, which can move the gradients at and beside Te. In our tests it moved some heavy elements' by next to nothing, and Bi's in Bi₂Se₃ by over half.", "The remaining notes are on the crystal's structure and ground state.", "r²SCAN+rVV10 puts Cu's and Ag's filled d levels too high, so such a compound's gap is typically 0.6 to 1.1 eV too narrow, and can close.", "With spin–orbit coupling a gap in r²SCAN+rVV10 is usually too narrow, so it needn't be nearer the real one than the gap without."], "caution": "Some of these results are doubtful; see the notes after them.", "structure": {"cell": {"a": 14.267, "b": 4.287, "c": 11.607}, "sites": [["Ag", "4c", 0.0043, 0.25, 0.0838], ["Ca", "4c", 0.2826, 0.25, 0.554], ["Y", "4c", 0.4919, 0.25, 0.826], ["Te", "4c", 0.1257, 0.25, 0.8797], ["Te", "4c", 0.1482, 0.25, 0.2485], ["Te", "4c", 0.3848, 0.25, 0.0592]], "relaxed_in": "r²SCAN+rVV10", "starting_structure": "a calculated one from the Open Quantum Materials Database"}, "values": {"sites": {"Ag": {"Vzz_1e21_V_per_m2": 1.23, "asymmetry": 0.8}, "Ca": {"Vzz_1e21_V_per_m2": -1.28, "asymmetry": 0.94, "Vzz_axis": "along b", "isotope": "43Ca", "quadrupole_coupling_size_MHz": 1.26, "highest_NQR_line_MHz": 0.245}, "Y": {"Vzz_1e21_V_per_m2": -1.48, "asymmetry": 0.57}, "Te1": {"Vzz_1e21_V_per_m2": 19.8, "asymmetry": 0.64}, "Te2": {"Vzz_1e21_V_per_m2": 15.9, "asymmetry": 0.18}, "Te3": {"Vzz_1e21_V_per_m2": -3.84, "asymmetry": 0.13}}}, "ground_state": {"method": "r²SCAN+rVV10", "program": "dft", "energy_above_hull_meV_per_atom": 1, "magnetic_order": "none"}, "notes_on_the_results": {"notes": ["Where the asymmetry is near 1, Vzz's sign and axis say little.", "The remaining notes are on the crystal's structure and ground state.", "The ground state's band edges weren't searched for again with spin–orbit coupling, so its gap with that may be too wide."]}, "run_times": {"this_property": ["r²SCAN+rVV10 single point with electric field gradients (24 atoms, 56 k-points): 28 s on 16 vCPUs (Intel Xeon)."]}}